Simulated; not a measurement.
{"formula": "Ag2GaBO4", "space_group": "I-4", "property": "doping limits", "method": {"name": "r²SCAN supercells of the charged native defects, at one k-point, corrected for their size, and set against HSE06's band edges", "program": "VASP 6.6.1, with our DFT code for the band edges and the permittivity, and pydefect 0.10.1 for the correction", "known_error": "Where two crystals' limits differed by 0.75 eV or more, the one with the lower value had reached the higher measured carrier density in 26 of 26 p-type pairs, mostly against three oxides, and 36 of 47 n-type ones, and in wide gaps the limits can be too hopeful by 0.7 eV or more."}, "notes": ["The limits are from vacancies of Ag, Ga, B and O; the vacancy of a whole BO₄ ion; interstitial Ag, Ga, B and O; the antisites O on Ag, O on Ga, O on B, Ag on O, Ga on O, Ga on Ag, B on O, Ag on Ga and Ga on B. Net charges are in brackets, with any spin. With its electrons paired, each is taken at its usual charges, or, if it has none, at growing charges of both signs, up to one that is too great for it, and beyond 4 only as far as its ions' full charges lead. Unpaired electrons are tried where one of those states has a level for them. A listed state needn't be the defect's stable one anywhere in the gap, and at a high charge may include carriers that the host traps beside it. No molecular ion was calculated as an interstitial. The supercell has 64 atoms, and its images lie 9.8 Å apart. There, at one mean-value k-point, away from Γ, VASP relaxed 122 defect structures with PBEsol, and then, with r²SCAN, each defect's best at each charge that it held. A relaxation stops, often at its first step in the second functional, once it is predicted to gain under 4 meV more in the first or 8 meV in the second, and that gain is counted. One that runs out of steps may have up to 50 meV left. The size correction (after Kumagai and Oba) uses a static permittivity of 10.7 to 11.7 by axis.", "A limit is the Fermi level at which the first of these native defects costs nothing, and says nothing of whether a dopant dissolves or is shallow.", "The remaining notes are on the crystal's structure and ground state.", "r²SCAN puts Cu's and Ag's filled d levels too high, so such a compound's gap is typically 0.8 to 1.5 eV too narrow, and can close."], "caution": "Some of these results are doubtful; see the notes after them.", "values": {"host_band_gap_eV": 2.07, "p_type_limit_above_valence_band_eV": 0.08, "n_type_limit_below_conduction_band_eV": 0.53, "growth_for_these_limits": "the one that needs the least gas", "are_only_lower_bounds": true}, "structure": {"cell": {"a": 4.894, "c": 7.507}, "sites": [["Ag", "2a", 0, 0, 0], ["Ag", "2c", 0, 0.5, 0.25], ["Ga", "2b", 0, 0, 0.5], ["B", "2d", 0, 0.5, 0.75], ["O", "8g", 0.1277, 0.2842, 0.6385]], "relaxed_in": "r²SCAN", "starting_structure": "a calculated one from the Alexandria database"}, "ground_state": {"method": "r²SCAN", "program": "our DFT code", "energy_above_hull_meV_per_atom": 77, "magnetic_order": "none"}, "notes_on_the_results": {"notes": ["Aligned by the mean electrostatic potential, HSE06's valence-band top lies 0.89 eV below r²SCAN's, and its conduction-band bottom 0.32 eV above r²SCAN's, whose gap is 0.87 eV with the supercell's settings. The chemical potentials are bounded by the crystal's competing phases, calculated in our DFT code with r²SCAN at 0 K, and by O₂ at 1000 K and 1 bar, with free energies from CODATA and the NIST-JANAF tables. Any lower form of its own formula is ignored. These energies put the crystal 77 meV per atom above its competing phases of other formulas, so it is taken as level with them, which narrows the chemical potentials' range or fixes them. No growth is in equilibrium with so unstable a crystal. Its own atoms' chemical potentials are on average 0.08 eV higher than those that are used, and one element's may be many times that, which could shift a limit either way.", "p-type limit: 0.08 eV, counted from the valence-band top into the gap. With the Fermi level there, the O vacancy (2+) costs nothing. By HSE06's edges that is too near the edge to tell whether p-type doping is hindered. This is with chemical potentials, counted from the elements at 0 K, of −0.06 eV for Ag, −4.94 eV for Ga, −5.99 eV for B and −0.35 eV for O, in equilibrium with solid Ag₃B₅O₉ from the Materials Project, solid Ag₃BO₃ from the Materials Project, solid AgGaO₂ from the Materials Project, solid Ag₃O from the Materials Project and solid AgBO₂ from the Materials Project. By these energies the crystal can't form from O₂ at 1000 K and 1 bar (−1.10 eV for O), so the growth that needs the least of that gas is taken, whether or not it is the best. For p-type doping it is usually the worst.", "In that growth, with the Fermi level at the valence-band top, the formation energies, in the order in which the donors would pin it, are −0.16 eV for the O vacancy (2+), 0.41 eV for Ag on O (3+), 0.51 eV for Ga on Ag (2+), 4.20 eV for Ga on O (5+), 2.66 eV for interstitial Ga (3+), 2.78 eV for interstitial B (3+), 1.38 eV for O on Ag (+), 4.53 eV for the BO₄ vacancy (3+), 1.54 eV for interstitial Ag (+), 4.79 eV for Ga on O (3+), 3.50 eV for interstitial Ga (2+, spin 1/2), 3.52 eV for interstitial B (2+, spin 1/2), 2.00 eV for O on Ga (+), 6.24 eV for B on O (3+), 5.29 eV for the BO₄ vacancy (2+, spin 1/2), 2.78 eV for Ag on O (+), 6.12 eV for Ga on O (2+, spin 1/2), 3.59 eV for O on B (+), 8.09 eV for B on O (2+, spin 1/2), 4.73 eV for interstitial Ga (+), 5.33 eV for the BO₄ vacancy (+), 7.44 eV for Ga on O (+) and 9.39 eV for B on O (+). For a lower form of Ga on O (3+) there is only a rough estimate from PBEsol, by which it would pin the Fermi level later. Around the O vacancy (2+), its nearest B (at first 1.49 Å away) moves about 0.6 Å outwards.", "n-type limit: 0.53 eV, counted from the conduction-band bottom into the gap. With the Fermi level there, the Ag vacancy (−) costs nothing. This is in the same growth.", "In that growth, with the Fermi level at the conduction-band bottom, the formation energies, in the order in which the acceptors would pin it, are −0.53 eV for the Ag vacancy (−), 0.19 eV for the Ga vacancy (2−, spin 1/2), 0.38 eV for the Ga vacancy (3−), 0.65 eV for Ag on Ga (2−), 0.52 eV for Ag on Ga (−, spin 1/2), 1.26 eV for O on Ag (2−, spin 1/2), 1.90 eV for interstitial O (2−), 3.09 eV for O on Ga (3−), 3.13 eV for the B vacancy (3−), 2.13 eV for O on Ga (2−, spin 1/2), 2.54 eV for the B vacancy (2−, spin 1/2), 4.05 eV for O on Ag (3−), 6.26 eV for O on B (4−, spin 1/2), 4.77 eV for O on B (3−, spin 1), 1.61 eV for interstitial O (−, spin 1/2), 1.75 eV for O on Ag (−), 4.12 eV for O on B (2−, spin 1/2), 2.47 eV for O on Ga (−), 4.45 eV for O on B (−), 6.58 eV for Ag on O (−), 11.30 eV for Ga on O (−) and 12.33 eV for B on O (−). Where a defect costs more at a greater charge, by these energies it never takes that charge with the Fermi level in the gap. For a lower form of O on Ag (3−) and O on B (5−) there is only a rough estimate from PBEsol, by which each would pin the Fermi level later. Around the Ag vacancy (−), its 4 nearest O (at first 2.44 Å away) move about 0.05 Å outwards.", "The BO₄ vacancy (5+), the BO₄ vacancy (4+), interstitial Ag (2+), O on Ag (3+), O on Ag (2+), O on Ga (3+), O on Ga (2+), O on B (3+), O on B (2+), Ag on O (2+), Ga on O (4+), B on O (5+) and B on O (4+) are left out, since each doesn't hold that charge here, and takes electrons from the valence band or from distant atoms. O on Ga (5−), O on Ga (4−), Ag on O (3−), Ag on O (2−), Ga on O (3−), Ga on O (2−), Ga on B (2−), Ga on B (−), B on O (3−) and B on O (2−) are left out, since each doesn't hold that charge here, and gives electrons to the conduction band or to distant atoms. Whether a defect holds a charge was tested only in PBEsol or r²SCAN, so a state that is left out might be held with the Fermi level between r²SCAN's band edge and HSE06's. The p-type limit lies beyond r²SCAN's own band edge, so such a state could pin the Fermi level sooner. A hole or an electron in a wide orbital that is made of a band's own states is taken to move with that band's edge from r²SCAN to HSE06. The formation energies above include that change, which is 0.64 eV for Ag on O (−) and 0.64 eV for Ga on O (−).", "A self-trapped hole in the perfect crystal, which isn't counted here, costs nothing with the Fermi level 0.61 eV above the valence-band top, so by this method it pins the Fermi level there first."]}, "run_times": {"this_property": ["Our DFT code, r²SCAN single point (8 atoms, 5×5×5 k-mesh): 5 s on 4 vCPUs (Intel Xeon 6975P-C).", "Our DFT code, HSE06 single point with band energies (8 atoms, 6×6×6 k-mesh, bands at 2 k-points): 30 s on 16 vCPUs (AMD EPYC).", "Our DFT code, r²SCAN single point with band energies (8 atoms, 6×6×6 k-mesh, bands at 4 k-points): 11 s on 4 vCPUs (Intel Xeon Platinum 8175M).", "Our DFT code, r²SCAN DFPT Γ-point phonons, permittivity and Born charges with their ground state (8 atoms, 245 k-points, further k-points of its own for the field's response): 1.9 min on 4 vCPUs (Intel Xeon 6975P-C).", "pydefect, finite-size charge corrections, 171 runs: 2 to 4 s each on 4 vCPUs (Intel Xeon), summing to 6.0 min.", "Its runs, timed or not, include those on the perfect crystal, and any on an element, but not those behind its hull of competing phases."]}}